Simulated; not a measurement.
{"property": "core-level binding energies and their shifts (XPS)", "surface": "TiN(111), with a full layer of NH in the places of the next N", "species": "What this step leaves on the surface.", "step": "First ligand exchange, on TiN(111), with a full layer of NH in the places of the next N: Hf(NMe₂)₄ binds at N–H and loses NMe₂ as HNMe₂", "equation": "N–H* + Hf(NMe₂)₄ → N–Hf(NMe₂)₃* + HNMe₂", "notation": "A star marks what is bound to the surface. NMe₂ is dimethylamido.", "molecules": ["Hf(NMe₂)₄, tetrakis(dimethylamido)hafnium (TDMAH)", "HNMe₂, dimethylamine"], "structure_from": "r²SCAN+rVV10 in our DFT code relaxed it, after a search with a learned potential. In that functional the step's energy is -1.50 eV, where a negative one is downhill. That doesn't show that the step occurs, and the product may have lower forms.", "series": ["Core levels after a step on several surfaces: Hf(NMe₂)₄ binds at X–H and loses NMe₂ as HNMe₂, changing the surface", "Core levels after a step on TiN(111), with a full layer of NH in the places of the next N: M(NMe₂)₄ binds at N–H and loses NMe₂ as HNMe₂, changing the central atom M", "Core levels after a step on TiN(111), with a full layer of NH in the places of the next N: HfL₄ binds at N–H and loses L as HL, changing the ligand L"], "slab": "The slab was cut from the bulk crystal, with 7 atomic layers, of which 4 are Ti. The lowest 3 are held at the bulk's places. A held layer of O covers its back. Here its cell has 48 Ti, 51 N, 12 O, 29 H, Hf and 6 C in all, on 0.93 nm², which makes 1.08 of the added species per nm². The full, ordered layer is an idealised ending.", "definition": "A binding energy is the energy that takes one electron out of that atom's core shell, with the other electrons relaxed and the nuclei held, as in the main line of an X-ray photoelectron spectrum (XPS). It counts from the Fermi level. For a shift from a gas, the clean face's work function is added. A shift is this line less the other, so that a positive one is a higher binding energy. Its initial-state part is the change in the depth of the shell's Kohn–Sham level without a hole, and its final-state part is the rest, which is negative where the hole is better screened. Satellites, multiplets and vibrations are left out.", "method": "Plane-wave PAW DFT in VASP 6.6.1, in r²SCAN, RPBE and PBEsol, all on that one structure, with a cutoff of 450 eV, real-space projectors, Gaussian smearing of 0.15 eV, a shifted 3×3 mesh, and the Coulomb kernel cut off across the vacuum. The PAW files are Ti_sv, N_GW, O, H, Hf_sv_GW and C. Each energy is the difference of two self-consistent total energies, with and without the hole (ΔSCF). The hole is spherical and has no spin, and the rest of the core is frozen. The runs have no spin. The electron goes to the Fermi level. Our own classical correction, for a charge and its mirror image with the calculated dipole, takes out the repulsion of the hole's periodic images. Charges are Bader's, from critic2, and count the hole's own. They're only a rough guide to a shift, since a hole makes its atom's basin swell, and the border between two atoms of one element moves easily. So a species' gain of Bader electrons overstates what the hole draws from the slab, most of all where its atom is bonded to the surface. A bond here is a distance within about 0.4 Å of the sum of two covalent radii.", "scale": "The calculation gives only differences, so each functional is made to match one measured line of each element, which no shift depends on: Hf 4f7/2 at 14.2 eV from the Fermi level in hafnium (as given by the X-Ray Data Booklet); N 1s at 405.52 eV in NH3 gas (as given by Jana and Herbert, 2023); C 1s at 290.84 eV in CH4 gas (as given by Wang and Chong, 2025); Ti 2p3/2 at 453.8 eV from the Fermi level in titanium (as given by the X-Ray Data Booklet).", "known_errors": "Our lab check was on faces of metals, clean and with atoms or small molecules. r²SCAN missed 19 measured shifts of the substrate's own top atoms by 0.07 eV on average, or 20% of their mean size (RPBE by 0.06 eV and PBEsol by 0.06 eV), and by 0.1 at most, and had the right sign in 15 of the 15 of 0.2 eV or more. It missed 34 binding energies by 0.20 eV on average, or 0.05% (RPBE by 0.26 eV and PBEsol by 0.27 eV), and by 0.7 at most. In a change of those from one species or surface to another it missed by 0.29 eV, or 23% of the changes' mean size. That met our own marks. It had no case like this one, with such a species on this sort of substrate, so these values' errors may be larger. A transition metal's own line in a compound is less sure: r²SCAN missed 6 measured shifts of Ti, Cr, Fe and Co between gases by 0.45 eV on average, or 18% (HSE06 by 0.30 eV). The scale of Hf and Ti is set in a metallic crystal, and carries over to other materials less well. On such scales r²SCAN's binding energies of gases were off from measurements by -0.1 to +0.1 eV for Sn, -1.2 to -0.3 eV for Ti, -1.1 to -0.3 eV for Cr, +0.3 to +0.4 eV for Fe and +0.2 to +0.9 eV for Co (at most 0.3%), and no other element was tested. A distance between such a line and another element's has that error too, and shifts between like compounds should be surer. On the molecules by which we chose the PAW files, r²SCAN's shifts differed on average from those of all-electron PySCF, whose whole core relaxes, by 0.04 eV for Hf (2%; 3 molecules; 0.25 eV in the final-state part alone), 0.04 eV for N (1%; 8 molecules; 0.02 eV in the final-state part alone), 0.05 eV for C (1%; 10 molecules; 0.03 eV in the final-state part alone) and 0.09 eV for Ti (3%; 3 molecules; 0.10 eV in the final-state part alone). In tests on Al, Cu or Ru, a line moved by 0.02 eV on average and 0.07 at most with the holes twice as far apart, at the same coverage (6 holes, in PBEsol); by 0.01 eV on average and 0.02 at most with a finer k-mesh (6 holes, in PBEsol); by 0.04 eV on average and 0.14 at most with a cutoff of 600 eV and exact projectors (6 holes, in r²SCAN). At the top of a tall species the holes' distance moved one by 0.11 eV. No thicker slab of a metal was tested. No shift of a surface species from a free molecule was checked against measurements, and such a one also has the error of the face's vacuum level. The lines are for this coverage, and include the field of the species in the other cells. In three PBEsol tests outside metals, a quarter of the coverage moved a line by 0.14 to 0.37 eV, or 14 to 27% of the species' change to the vacuum level. A line also depends on its structure: bonds 0.02 Å shorter moved one molecule's Hf 4f by 0.22 eV.", "substrate": {"about": "Its own lines are of a hole in a supercell of 128 atoms of the bulk crystal, at the slab's calculated lattice. The scales' crystals have lattices of their own, so even a pure metal's line can differ a little from the one that sets its scale.", "binding_energy_eV": {"Ti 2p3/2": {"r²SCAN": 454.73, "RPBE": 454.75, "PBEsol": 454.76}, "N 1s": {"r²SCAN": 397.22, "RPBE": 397.22, "PBEsol": 397.43}}, "clean_face's_work_function_eV": {"r²SCAN": 2.43, "RPBE": 2.39, "PBEsol": 2.54}, "work_function_with_the_species_in_r²SCAN_eV": 3.45}, "lines": [{"line": "Hf 4f7/2", "atom": "Hf1", "which_is": "Hf in C6H18HfN3, bonded to 3 N, and to 3 N of the surface", "atoms_like_it_with_itself": 1, "bond_lengths_ang": {"N": [2.09, 2.11, 2.11], "surface N": [2.2, 2.39, 2.44]}, "height_over_the_clean_face's_outermost_heavy_atom_ang": 1.7, "binding_energy_eV": {"r²SCAN": 15.65, "RPBE": 15.42, "PBEsol": 15.26}, "shifts": [{"from": "free Hf(NMe2)4's Hf bonded to 4 N", "eV": {"r²SCAN": -2.12, "RPBE": -2.2, "PBEsol": -2.12}, "initial-state_part_in_r²SCAN_eV": -0.37, "final-state_part_in_r²SCAN_eV": -1.75}], "in_r²SCAN": {"bader_charge_without_and_with_the_hole_e": [2.42, 2.38], "species'_gain_of_bader_electrons_with_the_hole": 0.73, "correction_for_the_hole's_images_already_included_eV": -0.04}}, {"line": "N 1s", "atom": "N2", "which_is": "N in C6H18HfN3, bonded to 2 C and Hf", "atoms_like_it_with_itself": 3, "bond_lengths_ang": {"C": [1.44, 1.45], "Hf": [2.09]}, "hydrogen_bonds": ["accepted from N, 2.20 Å from the H"], "height_over_the_clean_face's_outermost_heavy_atom_ang": 2.7, "doubt": "With a hole in every cell the work function is under 2 eV, so the species probably draws too many electrons. In one such test, putting the holes twice as far apart cut those by 30%, and the line by 0.11 eV.", "binding_energy_eV": {"r²SCAN": 398.0, "RPBE": 397.94, "PBEsol": 398.1}, "shifts": [{"from": "the substrate's own line", "eV": {"r²SCAN": 0.78, "RPBE": 0.73, "PBEsol": 0.66}, "initial-state_part_in_r²SCAN_eV": -0.93, "final-state_part_in_r²SCAN_eV": 1.71}, {"from": "free Hf(NMe2)4's N bonded to 2 C and Hf", "eV": {"r²SCAN": -2.53, "RPBE": -2.57, "PBEsol": -2.49}, "initial-state_part_in_r²SCAN_eV": -1.1, "final-state_part_in_r²SCAN_eV": -1.43}], "in_r²SCAN": {"bader_charge_without_and_with_the_hole_e": [-1.29, -1.19], "species'_gain_of_bader_electrons_with_the_hole": 0.39, "range_of_the_like_atoms'_initial-state_shifts_from_this_one_eV": [-0.11, 0.01], "correction_for_the_hole's_images_already_included_eV": -0.13}}, {"line": "C 1s", "atom": "C3", "which_is": "C in C6H18HfN3, bonded to 3 H and N", "atoms_like_it_with_itself": 6, "bond_lengths_ang": {"H": [1.09, 1.11, 1.11], "N": [1.44]}, "height_over_the_clean_face's_outermost_heavy_atom_ang": 2.9, "doubt": "With a hole in every cell the work function is under 2 eV, so the species probably draws too many electrons. In one such test, putting the holes twice as far apart cut those by 30%, and the line by 0.11 eV.", "binding_energy_eV": {"r²SCAN": 285.87, "RPBE": 285.79, "PBEsol": 285.78}, "shifts": [{"from": "free Hf(NMe2)4's C bonded to 3 H and N (the mean of 8 such atoms, at 290.92 eV in r²SCAN, which lie from 290.85 to 290.98)", "eV": {"r²SCAN": -2.61, "RPBE": -2.66, "PBEsol": -2.57}, "initial-state_part_in_r²SCAN_eV": -1.1, "final-state_part_in_r²SCAN_eV": -1.51}], "in_r²SCAN": {"bader_charge_without_and_with_the_hole_e": [0.36, -0.75], "species'_gain_of_bader_electrons_with_the_hole": 0.37, "range_of_the_like_atoms'_initial-state_shifts_from_this_one_eV": [-0.18, 0.24], "correction_for_the_hole's_images_already_included_eV": -0.12}}, {"line": "N 1s", "atom": "N4", "which_is": "surface N bonded to H and 3 Ti, and to Hf of the species", "atoms_like_it_with_itself": 2, "bond_lengths_ang": {"H": [1.02], "Ti": [2.06, 2.07, 2.15], "species Hf": [2.44]}, "height_over_the_clean_face's_outermost_heavy_atom_ang": 0.1, "binding_energy_eV": {"r²SCAN": 396.92, "RPBE": 396.88, "PBEsol": 397.03}, "shifts": [{"from": "the substrate's own line", "eV": {"r²SCAN": -0.3, "RPBE": -0.34, "PBEsol": -0.4}, "initial-state_part_in_r²SCAN_eV": -0.81, "final-state_part_in_r²SCAN_eV": 0.51}], "in_r²SCAN": {"bader_charge_without_and_with_the_hole_e": [-1.57, -1.38], "range_of_the_like_atoms'_initial-state_shifts_from_this_one_eV": [0.0, 0.06], "correction_for_the_hole's_images_already_included_eV": -0.01}}, {"line": "N 1s", "atom": "N5", "which_is": "surface N bonded to 3 Ti, and to Hf of the species", "atoms_like_it_with_itself": 1, "bond_lengths_ang": {"Ti": [1.95, 2.01, 2.02], "species Hf": [2.2]}, "height_over_the_clean_face's_outermost_heavy_atom_ang": 0.0, "binding_energy_eV": {"r²SCAN": 395.88, "RPBE": 395.88, "PBEsol": 396.1}, "shifts": [{"from": "the substrate's own line", "eV": {"r²SCAN": -1.34, "RPBE": -1.34, "PBEsol": -1.33}, "initial-state_part_in_r²SCAN_eV": -1.34, "final-state_part_in_r²SCAN_eV": 0.0}], "in_r²SCAN": {"bader_charge_without_and_with_the_hole_e": [-1.56, -1.35], "correction_for_the_hole's_images_already_included_eV": 0.0}}], "agreement_of_the_functionals": {"shifts_whose_sign_they_agree_on": 6, "shifts_whose_sign_they_disagree_on": 0, "their_mean_span": "0.08 eV, or 5% of the shifts' mean size"}, "clean_face's_top_atoms'_binding_energies_in_r²SCAN_eV": ["N bonded to H and 3 Ti, 0.0 Å deep: 396.56", "N bonded to 6 Ti, 2.3 Å deep: 397.12"], "structure": {"about": "In Å, with z along the outward normal. The atoms with lines are numbered, and the rest of the species and the slab's nearest atoms follow.", "cell_ang": [[10.347, 0.0, 0.0], [-5.174, 8.961, 0.0], [0.0, 0.0, 25.0]], "atoms": ["Hf1 0.00 0.00 0.00", "N2 -0.72 -1.67 1.04", "C3 -2.40 1.95 1.16", "N4 0.71 1.70 -1.61", "N5 0.71 -1.21 -1.69", "C -1.95 -1.70 1.81", "C -0.02 -2.92 1.22", "H -2.61 -2.52 1.49", "H -1.76 -1.86 2.88", "H -2.50 -0.76 1.71", "H 0.26 -3.08 2.27", "H 0.89 -2.94 0.62", "H -0.64 -3.79 0.93", "N -1.12 1.30 1.23", "C -0.68 1.32 2.62", "H -2.81 1.93 0.15", "H -2.35 3.01 1.48", "H -3.14 1.48 1.84", "H 0.24 0.76 2.76", "H -0.51 2.35 2.98", "H -1.44 0.88 3.28", "C 2.36 1.62 1.37", "N 1.87 0.34 0.94", "C 2.69 -0.71 1.51", "H 1.71 2.44 1.04", "H 2.42 1.69 2.47", "H 3.38 1.83 0.99", "H 2.37 -1.69 1.16", "H 3.75 -0.59 1.23", "H 2.64 -0.72 2.61", "H 0.91 2.24 -0.77", "H 0.69 -4.31 -0.69", "H -1.77 3.31 -0.69", "Ti 1.56 -2.67 -2.66", "H -4.57 1.72 -0.70", "Ti -0.98 -1.26 -2.77", "Ti 1.59 0.24 -2.78", "H -2.41 0.18 -0.77", "H 3.02 0.28 -0.72", "Ti -1.00 1.76 -2.74", "Ti 1.60 3.25 -2.80", "H -1.72 -2.57 -0.70", "H 3.30 3.27 -0.68", "H 3.37 -2.71 -0.67", "N -1.78 0.23 -1.57", "N -4.43 1.75 -1.70", "N -1.85 3.26 -1.70", "N 0.73 -4.23 -1.70", "N -0.14 0.27 -3.99", "N 2.45 -1.24 -3.99", "N -0.13 -2.73 -3.99", "H -4.47 -1.23 -0.66", "N -0.14 3.24 -4.00", "N 2.45 1.75 -4.01"]}, "run_times": ["the ground state of a slab in VASP, in PBEsol and then RPBE and then r²SCAN (147 atoms): 3,389 s on 16 vCPUs (AMD EPYC).", "a core hole of a slab in VASP, in PBEsol and then RPBE and then r²SCAN, 5 runs (147 atoms): 2,783 to 6,050 s each on 16 vCPUs (AMD EPYC, Intel Xeon)."]}